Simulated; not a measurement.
{"formula": "Ba2Pd7ZnP3", "space_group": "I-4m2", "property": "relaxed structure and formation energy", "method": {"name": "r²SCAN", "program": "dft", "known_error": "On compounds other than oxides and halides in our tests, it missed measured formation enthalpies by 0.06 eV per atom and volumes by 1.6% on average. Its competing phases and elements may have used any of our builds. Put on one zero, their energies agreed within 0.13 meV per atom in nine of ten, but about one magnetic run in fifty ended in another state."}, "notes": ["A learned potential took the relaxation's first steps, and DFT finished it. No distortion of lower symmetry was looked for, except any that an order of spins or orbitals brings, so the crystal may be unstable against one.", "The hull is built from a list of measured and predicted phases of these elements, in the same method. Most of those were relaxed by a learned potential and then loosely by DFT, which in a few left the potential's cell as it was.", "In our tests the cohesive energies of 22 transition metals missed by 0.4 eV per atom on average, and a compound carries its elements' errors in proportion.", "The states at the Fermi level are averaged over about 0.1 eV.", "A label such as Pd1 counts that element's sites, in the structure's order.", "Our list of phases has no other structure of this formula, so none was compared."], "structure": {"cell": {"a": 4.29, "c": 26.22}, "sites": [["Ba", "4e", 0, 0, 0.3394], ["Pd", "2a", 0, 0, 0], ["Pd", "4e", 0, 0, 0.2063], ["Pd", "4f", 0, 0.5, 0.0631], ["Pd", "4f", 0, 0.5, 0.5635], ["Zn", "2b", 0, 0, 0.5], ["P", "2c", 0, 0.5, 0.25], ["P", "4e", 0, 0, 0.1089]], "relaxed_in": "r²SCAN", "before_relaxation": {"source": "a calculated one, made by putting other elements into a structure from the Materials Project or the Crystallography Open Database and relaxing it with the learned potential PET-OMat", "space_group": "I-4m2", "cell": {"a": 4.271, "c": 27.755}, "sites": [["Ba", "4e", 0, 0, 0.3394], ["Pd", "2a", 0, 0, 0], ["Pd", "4e", 0, 0, 0.2144], ["Pd", "4f", 0, 0.5, 0.0631], ["Pd", "4f", 0, 0.5, 0.5635], ["Zn", "2b", 0, 0, 0.5], ["P", "2c", 0, 0.5, 0.25], ["P", "4e", 0, 0, 0.1031]]}}, "values": {"formation_energy_eV_per_atom": -0.752, "energy_above_hull_meV_per_atom": 46, "cohesive_energy_eV_per_atom": 4.17, "band_gap_eV": 0.0, "states_at_fermi_level_per_eV_per_atom": 0.48, "unenhanced_sommerfeld_coefficient_mJ_per_K2_per_mol_of_atoms": 1.13, "density_g_per_cm3": 8.1, "volume_Å3_per_atom": 18.56, "magnetic_order": "none", "dimensions_of_bonding": 3, "is_polar": false, "nearest_neighbours_Å": {"Pd–P": 2.43, "Pd–Pd": 2.71, "Pd–Zn": 2.71, "Ba–P": 3.18}, "neighbours": {"Ba": "6 P (2 at 3.18 and 4 at 3.32 Å) and 8 Pd (4 at 3.26, 2 at 3.33 and 2 at 3.34 Å) [BaP₆ trigonal prism]", "Pd1": "8 Pd (4 at 2.71 and 4 at 2.72 Å), 2 P at 2.85 Å and 4 Zn at 3.03 Å", "Pd2": "3 P (2 at 2.43 and 1 at 2.56 Å) [PdP₃ trigonal plane]", "Pd3 and Pd4": "2 P at 2.45 to 2.46 Å (122° apart), 6 Pd at 2.71 to 3.03 Å and 2 Zn at 2.71 to 2.72 Å", "Zn": "12 Pd (4 at 2.71, 4 at 2.72 and 4 at 3.03 Å) [distorted cuboctahedron]", "P1": "4 Pd at 2.43 Å and 4 Ba at 3.18 Å", "P2": "6 Pd at 2.45 to 2.85 Å and 4 Ba at 3.32 Å"}, "lowest_mixture_of_other_formulas": [{"formula": "BaPd8P4", "space_group": "I4/m", "share_of_atoms": 0.333, "formation_energy_eV_per_atom": -0.676, "structure_is_by_analogy": true}, {"formula": "BaPd3P", "space_group": "I4_1md", "share_of_atoms": 0.321, "formation_energy_eV_per_atom": -0.837, "structure_is_from": "OQMD"}, {"formula": "BaPdP", "space_group": "P2_1/c", "share_of_atoms": 0.192, "formation_energy_eV_per_atom": -1.107, "structure_is_from": "the Materials Project"}, {"formula": "PdZn", "space_group": "P4/mmm", "share_of_atoms": 0.154, "formation_energy_eV_per_atom": -0.596, "structure_is_from": "the Materials Project"}], "energy_above_that_mixture_meV_per_atom": 46}, "notes_on_the_results": {"notes": ["Through its 6 P, Ba shares faces with 2 Ba, edges with 2 Ba and 9 Pd, and corners with 8 Ba (Ba–P–Ba 123 to 132°) and 14 Pd. Through its 2 P, Pd1 shares corners with 8 Ba and 10 Pd (Pd–P–Pd 61 to 180°). Through its 3 P, Pd2 shares edges with 5 Ba, and corners with 2 Ba and 11 Pd (Pd–P–Pd 103 to 180°). Through their 2 P, Pd3 and Pd4 each share edges with 2 Ba, and corners with 4 Ba and 10 Pd (Pd–P–Pd 61 to 122°). That count leaves out Zn.", "The formation energy is relative to bcc Ba, fcc Pd (ferromagnetic in r²SCAN, unlike the real metal; the moments lower that metal by about 10 meV per Pd atom), hcp Zn and black P (measured enthalpies usually start from red P or else from white P, which lies higher).", "No lower state came from starting with parallel spins."]}, "run_times": {"relaxation_and_ground_state": ["The learned potential PET-MAD, first guess at the structure, which DFT may not use (13 atoms): 12 s on 4 vCPUs (Intel Xeon).", "r²SCAN single point, 5 runs (13 atoms): from 22 s (128 k-points, light settings) to 53 s (400 k-points) on 4 vCPUs (Intel Xeon), summing to 2.9 min.", "r²SCAN relaxation (13 atoms, 144 k-points, 6 steps): 24 s on 16 vCPUs (Intel Xeon).", "r²SCAN single point with band energies (13 atoms, 243 k-points, bands at 127 k-points): 24 s on 16 vCPUs (AMD EPYC).", "Together these used 25 vCPU-minutes."]}}